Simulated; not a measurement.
{"formula": "Li4Sr2CaAs4", "space_group": "Immm", "property": "relaxed structure and formation energy", "method": {"name": "r²SCAN", "program": "dft", "known_error": "On compounds other than oxides and halides in our tests, it missed measured formation enthalpies by 0.06 eV per atom and volumes by 1.6% on average. Its competing phases and elements may have used any of our builds. Put on one zero, their energies agreed within 0.13 meV per atom in nine of ten, but about one magnetic run in fifty ended in another state."}, "notes": ["A learned potential took the relaxation's first steps, and DFT finished it. No distortion of lower symmetry was looked for, except any that an order of spins or orbitals brings, so the crystal may be unstable against one.", "The hull is built from a list of measured and predicted phases of these elements, in the same method. Most of those were relaxed by a learned potential and then loosely by DFT, which in a few left the potential's cell as it was.", "A label such as As1 counts that element's sites, in the structure's order.", "Our list of phases has no other structure of this formula, so none was compared."], "caution": "Some of these results are doubtful; see the notes after them.", "values": {"formation_energy_eV_per_atom": -1.121, "energy_above_hull_meV_per_atom": 5, "cohesive_energy_eV_per_atom": 3.25, "band_gap_eV": 0.0, "states_at_fermi_level_per_eV_per_atom": 0.019, "unenhanced_sommerfeld_coefficient_mJ_per_K2_per_mol_of_atoms": 0.04, "density_g_per_cm3": 3.96, "volume_Å3_per_atom": 20.71, "magnetic_order": "none", "dimensions_of_bonding": 3, "is_polar": false, "nearest_neighbours_Å": {"As–As": 2.52, "Li–Li": 2.66, "Li–As": 2.67, "Ca–As": 3.07, "Li–Sr": 3.14}, "neighbours": {"Li": "1 Li at 2.66 Å, 4 As (2 at 2.67, 1 at 2.70 and 1 at 2.71 Å) and 3 Sr (2 at 3.14 and 1 at 3.17 Å) [LiAs₄ tetrahedron, angles 105 to 116°]", "Sr": "6 Li (4 at 3.14 and 2 at 3.17 Å), 8 As (4 at 3.23, 2 at 3.28 and 2 at 3.60 Å), 1 Sr at 3.86 Å and 2 Ca at 3.93 Å", "Ca": "6 As (2 at 3.07 and 4 at 3.12 Å), 8 Li at 3.67 Å and 4 Sr at 3.93 Å [CaAs₆ octahedron]", "As1": "1 As at 2.52 Å, 2 Li at 2.70 Å, 2 Ca at 3.12 Å and 4 Sr at 3.23 Å", "As2": "6 Li (4 at 2.67 and 2 at 2.71 Å), 1 Ca at 3.07 Å and 4 Sr (2 at 3.28 and 2 at 3.60 Å)"}, "lowest_mixture_of_other_formulas": [{"formula": "Li4Sr3As4", "space_group": "Immm", "share_of_atoms": 0.5, "formation_energy_eV_per_atom": -1.126, "structure_is_by_analogy": true}, {"formula": "LiCaAs", "space_group": "Pnma", "share_of_atoms": 0.273, "formation_energy_eV_per_atom": -1.233, "structure_is_from": "the Materials Project"}, {"formula": "Li2SrAs2", "space_group": "I4/mmm", "share_of_atoms": 0.227, "formation_energy_eV_per_atom": -0.996, "structure_is_from": "Alexandria"}], "energy_above_that_mixture_meV_per_atom": 5}, "structure": {"cell": {"a": 4.514, "b": 6.838, "c": 14.759}, "sites": [["Li", "8l", 0, 0.1946, 0.1744], ["Sr", "4i", 0, 0, 0.3691], ["Ca", "2b", 0, 0.5, 0.5], ["As", "4g", 0, 0.3155, 0], ["As", "4j", 0.5, 0, 0.2081]], "relaxed_in": "r²SCAN", "before_relaxation": {"source": "a calculated one from the Open Quantum Materials Database", "space_group": "Immm", "cell": {"a": 4.506, "b": 6.829, "c": 14.731}, "sites": [["Li", "8l", 0, 0.194, 0.1739], ["Sr", "4i", 0, 0, 0.3693], ["Ca", "2b", 0, 0.5, 0.5], ["As", "4g", 0, 0.3126, 0], ["As", "4j", 0.5, 0, 0.2084]]}}, "notes_on_the_results": {"notes": ["The states at the Fermi level are averaged over about 0.1 eV. The mesh of k-points doesn't resolve so few, so they and the Sommerfeld coefficient are only rough.", "Through its 4 As, Li shares faces with 3 Sr, edges with 3 Li and 2 Ca, and corners with 10 Li (Li–As–Li 101 to 159°), 7 Sr and 1 Ca. Through its 8 As, Sr shares faces with 6 Li, 3 Sr and 2 Ca, edges with 6 Sr, and corners with 14 Li, 2 Sr and 6 Ca. Through its 6 As, Ca shares faces with 4 Sr, edges with 8 Li and 2 Ca, and corners with 4 Li and 12 Sr.", "The formation energy is relative to bcc Li, fcc Sr (ferromagnetic in r²SCAN, unlike the real metal; the moments lower that metal by about 8 meV per Sr atom), fcc Ca and black As (not its usual form).", "No moments survive from a start with parallel spins.", "Any gap is under 0.05 eV, as the valence and conduction bands touch or nearly do. They are at most 0.01 eV apart.", "Its bands, in r²SCAN, touch or overlap only slightly, and that functional can close a real gap."]}, "run_times": {"relaxation_and_ground_state": ["The learned potential PET-MAD, first guess at the structure, which DFT may not use (11 atoms): 16 s on 4 vCPUs (Intel Xeon).", "r²SCAN single point, 3 runs (11 atoms): from 9 s (135 k-points, light settings) to 33 s (135 k-points, spin-polarised, light settings) on 4 vCPUs (Intel Xeon), summing to 53 s.", "r²SCAN single point (11 atoms, 432 k-points): 9 s on 16 vCPUs (Intel Xeon).", "r²SCAN relaxation (11 atoms, 200 k-points, 5 steps): 17 s on 16 vCPUs (Intel Xeon).", "r²SCAN single point with band energies, 2 runs (11 atoms, 192 k-points): 8 s (bands at 589 k-points) and 22 s (bands at 176 k-points) on 16 vCPUs.", "r²SCAN single point with band energies, 2 runs (11 atoms, 192 k-points): 13 s (bands at 19 k-points) and 19 s (bands at 29 k-points) on 4 vCPUs (Intel Xeon).", "Together these used 22 vCPU-minutes."]}}